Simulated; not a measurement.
{"formula": "TlCd2SbO6", "space_group": "R3", "property": "refractive index and optical absorption", "method": {"name": "r²SCAN by independent particles, moved to HSE06's gap, without excitons, local fields, phonons or spin–orbit coupling", "program": "dft", "known_error": "In our tests on 54 crystals with direct gaps over 1.2 eV, it missed the refractive index measured below the gap by 3% on average, while Abbe numbers were about a quarter too high, and absorption near the edge was often only half the measured."}, "notes": ["The onsets share the error of HSE06's gap. In our tests on 31 oxides and halides of Zn, Cd, Ga, In, Ge, Sn or Sb, HSE06's gap was nearly always narrower than the measured one, by 0.55 eV on average.", "The remaining notes are on the crystal's structure and ground state.", "The gap of an oxide of Zn, Cd, In or tetravalent Sn in r²SCAN is often half the real one."], "caution": "Some of these results are doubtful; see the notes after them.", "values": {"refractive_index_at_long_wavelengths": 2.19, "electronic_permittivity": 4.8, "refractive_index_at_589_nm": 2.38, "birefringence_at_long_wavelengths": 0.053, "birefringence_at_589_nm": 0.0, "abbe_number": null, "onset_of_direct_absorption_at_1_per_μm_eV": 2.19, "onset_above_band_gap_eV": 0.71, "onset_of_direct_absorption_at_10_per_μm_eV": 2.95, "direct_absorption_at_589_nm_per_μm": 0.75, "efficiency_of_an_ideal_solar_cell_0.5_μm_thick_by_direct_absorption_percent": 16.1}, "structure": {"cell": {"a": 5.622, "c": 14.373}, "sites": [["Tl", "3a", 0, 0, 0], ["Cd", "3a", 0, 0, 0.2248], ["Cd", "3a", 0, 0, 0.7318], ["Sb", "3a", 0, 0, 0.5091], ["O", "9b", 0.02, 0.7328, 0.5988], ["O", "9b", 0.0528, 0.341, 0.1067]], "relaxed_in": "r²SCAN", "starting_structure": "a calculated one from the Alexandria database"}, "ground_state": {"method": "r²SCAN", "program": "dft", "energy_above_hull_meV_per_atom": 17, "magnetic_order": "none"}, "notes_on_the_results": {"notes": ["Every transition is moved up by 0.90 eV, which makes the least direct gap 1.54 eV, as in HSE06. The band gap in HSE06 is 1.48 eV, and without phonons nothing is absorbed between the two.", "The transition across r²SCAN's least direct gap, at Γ, is weak: its Kane energy 2|p|²/m is 0.06 eV, as a mean over polarisations (0.09 across c and 0.00 along c). That is summed over the 2 transitions within about 0.03 eV of the lowest. The first transition at that point whose mean Kane energy is 1 eV or more lies 0.71 eV higher.", "Direct absorption that is under 1 per μm, but can still matter in a thick piece, begins at the least direct gap of 1.54 eV.", "Some polarisation reaches 1 per μm at 2.13 eV, and at 2.22 eV all of them do, a spread of 0.09 eV. By axis, it is first reached at 2.13 eV across c and 2.22 eV along c.", "Up to 9 eV, the mean ε₂, smoothed by 0.1 eV, has peaks of 3.2 at 4.7 eV and 3.5 at 7.0 eV.", "Light of 589 nm lies above the direct gap, so the index there is the real part of a complex one, which we haven't tested and which can change fast with the wavelength. The index rises by 0.1358 from 656 to 486 nm, for an Abbe number of 10.2, which doesn't count, since the crystal absorbs at or near those wavelengths.", "Sunlight (AM1.5G) offers 29.6 mA/cm² above the band gap of 1.48 eV, of which a film 500 nm thick on a mirror, with no reflection at its front, absorbs 15.0 by direct transitions. With only the radiative loss of a perfect absorber with that gap, a film's efficiency would be 16.1%. That is as uncertain as the absorption near the edge.", "The shift exceeds the gap that it corrects, so the strength of the absorption near the edge is uncertain. If p, d or f levels of Tl and Sb form a band edge, spin–orbit coupling mixes them, which can brighten a weak or forbidden transition, though not one that parity forbids, and can shrink the spread between polarisations."]}, "run_times": {"this_property": ["HSE06 single point with band energies (10 atoms, 5×5×5 k-mesh, bands at 3 k-points): 19 s on 16 vCPUs (AMD EPYC).", "r²SCAN single point with independent-particle optics (10 atoms, 320 k-points, 82 bands, k·p interpolation between the k-points): 76 s on 4 vCPUs (Intel Xeon).", "r²SCAN single point with independent-particle optics (10 atoms, 320 k-points, 1 k-point for the optics, 14 empty bands): 33 s on 4 vCPUs (Intel Xeon).", "Together these used 12 vCPU-minutes."]}}